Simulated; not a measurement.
{"material": "A free film of non-polar orthorhombic (Pbcn) HfO2 with (010) faces, 2 layers of cations thick, at its crystal's own lattice, bare", "series": ["A free film of HfO2 with faces that come from the fluorite cube's {100}, 2 layers of cations thick, at its crystal's own lattice, bare. What changes is the phase and its face.", "A free film of non-polar orthorhombic (Pbcn) HfO2 with (010) faces, at its crystal's own lattice, bare. What changes is the thickness.", "A free film of a compound in the phase non-polar orthorhombic (Pbcn) with (010) faces, 2 layers of cations thick, at its crystal's own lattice, bare. What changes is the compound."], "method": "Plane-wave PAW DFT in VASP 6.6.1, with static nuclei and a 600 eV cutoff, on a neutral periodic film of Hf4O8 with 14 Å of vacuum and a dipole correction. It was cut from the crystal's r²SCAN+rVV10 structure (indexed on a cell of 4.899, 5.708 and 5.204 Å at 90.0°, 90.0° and 90.0°), with a face of 4.899 × 5.204 Å at 90.0°. Energies are on a 2×2 k-mesh that is shifted off Γ. Levels are on a 2×2 one with Γ, which can miss a band's edge, and so are HSE06's energies, as differences from r²SCAN+rVV10's. One-shot HSE06 is HSE06's energy and levels on r²SCAN+rVV10's orbitals, without self-consistency. There is no vibrational energy, substrate or electrode. The learned potential PET-MAD, with an electrostatic term of ours, relaxed 346 arrangements of a face on 2 cuts between the layers of cations, with the inside held, and then 10 whole films. It also relaxed 2 starts made from the forms that like films take at another thickness or strain, in a smaller cell or in a like compound. With steps from PET-MAD, r²SCAN+rVV10 relaxed 1 structure. No larger cell was searched, and no other phase unless this film or a like one fell into it. Every atom was free, with no symmetry. The other functionals' values are single points on that structure and on its crystal's. By our own marks, a film keeps its phase if at most a twentieth of its middle layers' bonds break, as few are new, and as vectors they lie within 0.35 Å of the crystal's on average. A bond that moves by over 1.2 Å counts as broken.", "known_errors": ["r²SCAN+rVV10's bare surface energies, as means over Wulff shapes, against 17 measured on oxides, nearly all by calorimetry on powders: 28% off on average (our mark is 25%), and 7 are too large in size; the changes between them are 79% off (mark 50%), and 37 of 49 go the right way. This missed our marks. The measurements disagree too: monoclinic ZrO2 has 3.45 J/m² by its heat of solution (Radha et al., 2009), and 1.93 by that of adsorbing water (Drazin and Castro, 2015).", "r²SCAN+rVV10's shifts of the outer atoms, against 18 from diffraction on TiO2, Al2O3, MgO and ZnO: 64% off on average (our mark is 40%), and 12 are too large in size; 16 of 18 have the right sign. This missed our marks.", "The crystals' ionisation energies in HSE06, one-shot or self-consistent, against 9 from photoemission on oxides and GaN: 7% off on average (our mark is 10%), and 3 are too large in size; the changes between them are 71% off (mark 50%), and 24 of 27 go the right way. This missed our marks.", "A search with twice the effort, from another seed, found a lower form, by over 0.02 J/m², in 0 of 40 bare films that keep their phase. The largest gain was 0.00 J/m², or 0% of their mean surface energy.", "The records give the forms so found, but a film with no such start may have missed as much.", "In PBEsol, Quantum ESPRESSO's energies for each area differ from VASP's by 1.1% on average, in 82 of our bare films.", "On average over the 348 of our bare HfO2 films that had both, one-shot HSE06 differs from self-consistent HSE06 by 0.3% in the energy for each area, +0.05 eV (+0.6%) in the ionisation energy and +0.13 eV (+2.5%) in the gap.", "Another code, our DFT code, with its own PAW files, puts the polar, antipolar and tetragonal crystals' r²SCAN+rVV10 energies over the monoclinic's within 2.1 meV per cation of VASP's, and within 3.5%."], "thickness_at_the_crystal's_density_nm": 0.57, "r²SCAN+rVV10_phase": "Of the 12 bonds that its middle has as cut, it has broken 0, and it has made 0 new. As vectors they lie 0.30 Å from the crystal's. The coordination there is 4.6. So it keeps its phase.", "energies": {"about": "The film's energy over that of its crystal, for the area of its two faces, so it's their mean.", "surface_energy_J_per_m2": {"r²SCAN+rVV10": 1.675, "r²SCAN": 1.474, "PBEsol": 1.363, "LDA": 1.566, "one-shot HSE06": 1.358, "HSE06": 1.354, "spread_as_percent_of_the_main_value": 19}, "the_compound's_usual_phase": "monoclinic (P2₁/c)", "the_film's_energy_over_that_phase's_crystal_meV_per_cation": {"r²SCAN+rVV10": 1453.2, "r²SCAN": 1265.8, "PBEsol": 1217.8, "LDA": 1430.7, "one-shot HSE06": 1146.1, "HSE06": 1143.3}, "its_own_crystal's_part_of_that_meV_per_cation": {"r²SCAN+rVV10": 120.4, "r²SCAN": 92.7, "PBEsol": 133.1, "LDA": 184.9, "one-shot HSE06": 65.4, "HSE06": 65.5}}, "r²SCAN+rVV10_stress": {"about": "The film's stress beyond its crystal's, as the mean of its two faces. It's positive where a face would shrink, and x is along the cell's first axis.", "surface_stress_N_per_m": {"xx": 1.1, "yy": 3.25, "xy": 5.32}}, "levels_eV": {"the_top's_vacuum_over_the_bottom's": {"r²SCAN+rVV10": 0.0, "r²SCAN": 0.0, "PBEsol": 0.0, "LDA": 0.0, "HSE06": 0.0}, "about_the_edges": "Against the vacuum beside each face. The film's own edges are its last filled and first empty levels, wherever in the film they lie. The crystal's edges are those of the bulk, placed by the mean potential at the middle layers' cations, so they leave out surface states and confinement.", "the_film's_own_edges": {"r²SCAN+rVV10": {"top": {"ionisation_energy": 7.51, "electron_affinity": 2.99}, "bottom": {"ionisation_energy": 7.51, "electron_affinity": 2.99}, "gap": 4.52}, "one-shot HSE06": {"top": {"ionisation_energy": 8.28, "electron_affinity": 2.51}, "bottom": {"ionisation_energy": 8.28, "electron_affinity": 2.51}, "gap": 5.77}, "HSE06": {"top": {"ionisation_energy": 8.24, "electron_affinity": 2.58}, "bottom": {"ionisation_energy": 8.24, "electron_affinity": 2.58}, "gap": 5.66}}, "the_crystal's_edges": {"r²SCAN+rVV10": {"top": {"ionisation_energy": 7.87, "electron_affinity": 2.49}, "bottom": {"ionisation_energy": 7.87, "electron_affinity": 2.49}, "gap": 5.38}, "one-shot HSE06": {"top": {"ionisation_energy": 8.62, "electron_affinity": 2.02}, "bottom": {"ionisation_energy": 8.62, "electron_affinity": 2.02}, "gap": 6.6}, "HSE06": {"top": {"ionisation_energy": 8.61, "electron_affinity": 2.12}, "bottom": {"ionisation_energy": 8.61, "electron_affinity": 2.12}, "gap": 6.49}}}, "r²SCAN+rVV10_structure": {"about": "Coordinations are Hoppe's effective ones, with their weighted bond lengths. An anion's charge is Bader's, with its hydrogens'. A face's anions are those down to 1.2 Å under its outer layer of cations. As cut, each layer has cations at more than one height, and the spacings are between the layers' mean heights, not between single planes.", "space_group_within_0.05_A": "P2/c", "its_cut_leaves_two_like_faces": true, "the_crystal": {"coordination": 5.9, "bond_A": 2.081, "bader_charge_e": 2.67, "anions": ["8 O on 3 cations at 2.09 Å, -1.33 e"]}, "layers_of_cations_from_the_top": {"coordination": [4.6, 4.6], "bond_A": [2.028, 2.028], "bader_charge_e": [2.59, 2.59]}, "spacings_between_them_A": [2.706], "their_changes_from_the_crystal's_percent": [-5.2], "each_face's_anions_and_any_foreign_ones_inside": {"top": ["2 O on 2 cations at 2.01 Å, -1.27 e", "2 O on 3 cations at 2.11 Å, -1.31 e"], "bottom": ["2 O on 2 cations at 2.01 Å, -1.27 e", "2 O on 3 cations at 2.11 Å, -1.31 e"]}, "cell_A": [[4.899, 0.0, 0.0], [0.0, 5.204, 0.0], [0.0, 0.0, 18.5]], "fractional_positions": {"O": "0.7565 0.9847 0.6216; 0.2501 0.5241 0.6216; 0.2658 0.0441 0.5264; 0.7411 0.4651 0.5264; 0.7409 0.9651 0.4736; 0.2660 0.5443 0.4735; 0.7567 0.4848 0.3784; 0.2501 0.0242 0.3784", "Hf": "0.0032 0.2544 0.5806; 0.5033 0.7544 0.5657; 0.5033 0.2546 0.4343; 0.0033 0.7545 0.4194"}}, "run_times": ["a crystal's r²SCAN+rVV10 relaxation in VASP, with steps from PET-MAD, 3 runs (12 to 24 atoms): 415 to 482 s each on 16 vCPUs (AMD EPYC).", "a search of the faces with the learned potential PET-MAD, 2 runs (12 atoms): 99 to 116 s each on 16 vCPUs (AMD EPYC).", "a film's r²SCAN+rVV10 relaxation in VASP, with steps from PET-MAD (12 atoms): 167 s on 8 vCPUs (Intel Xeon).", "relaxations with the learned potential PET-MAD (12 atoms): 20 s on 8 vCPUs (AMD EPYC).", "a film's single points in VASP, in r²SCAN+rVV10, r²SCAN, PBEsol and the LDA, with Bader's charges by critic2 (12 atoms): 212 s on 8 vCPUs (AMD EPYC).", "a film's one-shot HSE06 single point in VASP, after one in r²SCAN+rVV10 (12 atoms): 91 s on 16 vCPUs (AMD EPYC).", "a film's HSE06 single point in VASP, after one in r²SCAN+rVV10 (12 atoms): 281 s on 16 vCPUs (AMD EPYC).", "a crystal's single points in VASP, in r²SCAN+rVV10, r²SCAN, PBEsol and the LDA, with Bader's charges by critic2 (12 atoms): 131 s on 8 vCPUs (Intel Xeon).", "a crystal's one-shot HSE06 single point in VASP, after one in r²SCAN+rVV10, 3 runs (12 atoms): 96 to 192 s each on 8 vCPUs (AMD EPYC).", "a crystal's HSE06 single point in VASP, after one in r²SCAN+rVV10 (12 atoms): 729 s on 16 vCPUs (AMD EPYC).", "a crystal's single points in VASP, in r²SCAN+rVV10, r²SCAN, PBEsol and the LDA, with Bader's charges by critic2, 2 runs (12 atoms): 176 to 228 s each on 16 vCPUs (AMD EPYC).", "a crystal's HSE06 single point in VASP, after one in r²SCAN+rVV10, 2 runs (12 atoms): 583 to 905 s each on 32 vCPUs (AMD EPYC).", "a crystal's r²SCAN+rVV10 relaxation in VASP, with steps from PET-MAD, 6 runs (12 atoms): 264 to 519 s each on 8 vCPUs (AMD EPYC)."]}